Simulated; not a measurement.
{"formula": "Sr6PtBi2", "space_group": "P-62m", "property": "magnetic ground state among collinear orders", "method": {"name": "r²SCAN+rVV10", "program": "dft", "known_error": "On metals with no moment on V to Ni or in an f shell in our tests, it told rightly whether a magnet has a net moment or is an antiferromagnet in 4 of 7, gave moments to 7 of 18 that have no magnetic order, and made weak magnets' moments several times too large. Its competing phases and elements may have used any of our builds. Put on one zero, their energies agreed within 0.13 meV per atom in nine of ten, but about one magnetic run in fifty ended in another state."}, "notes": ["The moments are spins alone, and a site's is that within a sphere whose radius is about 0.4 of its atom's shortest bond.", "A label such as Sr1 counts that element's sites, in the structure's order.", "The values with spin–orbit coupling rest on a further run, with no atom moved and the spins started along c. All the others leave it out."], "caution": "Some of these results are doubtful; see the notes after them.", "values": {"magnetic_order": "ferromagnetic", "kind_of_order_is_decided_in_this_method": false, "net_moment_μB_per_formula_unit": 0.86, "magnetisation_T": 0.031, "site_moments_μB": {"Sr1": 0.05}, "spin_polarisation_at_fermi_level_percent": -52, "with_spin_orbit": {"net_spin_moment_μB_per_formula_unit": 0.83}, "without_it_on_the_same_k_points": {"net_spin_moment_μB_per_formula_unit": 0.97}, "list_of_orders": [{"order": "parallel spins", "energy_meV_per_magnetic_atom": 0}, {"order": "no moments", "energy_meV_per_magnetic_atom": 6.2}]}, "structure": {"cell": {"a": 8.831, "c": 4.783}, "sites": [["Sr", "3f", 0.4048, 0, 0], ["Sr", "3g", 0.7577, 0, 0.5], ["Pt", "1a", 0, 0, 0], ["Bi", "2d", "1/3", "2/3", 0.5]], "relaxed_in": "r²SCAN+rVV10", "starting_structure": "a calculated one from the Alexandria database"}, "ground_state": {"method": "r²SCAN+rVV10", "program": "dft", "energy_above_hull_meV_per_atom": 80}, "notes_on_the_results": {"notes": ["By their coarse meshes of k-points, the list's energies can be several meV off.", "The polarisation is averaged over about 0.1 eV, and is negative since it favours the minority spin.", "The magnetic order is undecided, since a rougher run with opposed spins, which are slight within the atomic spheres, ended near or below parallel spins and wasn't followed up. The values are for the lowest of the other states. DFT often gives a metal weak moments that the real one lacks, so this one's may not be real.", "No state is clearly lower than this one, of those found from seven collinear starts. The list's distances and energies, per Sr, are from rougher runs with fewer k-points, on the structure relaxed from parallel spins. With the full k-points, and relaxed only where that promised a gain, the best other state lies 6.3 meV per Sr higher. Most of the moment lies outside the spheres of the atoms that count as magnetic, so these energies aren't couplings between those atoms' spins. One rougher run, whose opposed spins are slight within the atomic spheres, ended 0.4 meV per Sr above parallel spins, and isn't counted among the other states. So parallel spins may lead by less or not at all."]}}